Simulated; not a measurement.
{"formula": "Ag2PbZrF8", "space_group": "Pmmm", "property": "spin–orbit splittings at the band edges", "method": {"name": "r²SCAN with spin–orbit coupling", "program": "dft", "known_error": "In our tests on 11 semiconductors with no atom heavier than tellurium, r²SCAN's split-off energies were typically 5% under the measured ones (in Carrier and Wei, arXiv:cond-mat/0403409), while its gaps are usually too narrow, and its spin splittings have had only one test against measurement (Sakano et al., arXiv:1205.3005)."}, "notes": ["The bands, and so the gap, were made self-consistent with spin–orbit coupling, with no atom moved.", "The crystal has an inversion, which with time reversal keeps every level twofold, so no band's spins are split.", "Coordinates of k are in the reciprocal axes of the conventional cell.", "The remaining notes are on the crystal's structure and ground state.", "r²SCAN puts Cu's and Ag's filled d levels too high, so such a compound's gap is typically 1 to 2 eV too narrow, and can close.", "With spin–orbit coupling a gap in r²SCAN is usually too narrow, so it needn't be nearer the real one than the gap without."], "values": {"r²SCAN_gap_without_the_coupling_eV": 3.32, "r²SCAN_gap_with_the_coupling_eV": 3.14, "valence_top_at": "near k = (0.42, 0, 0.5)", "conduction_bottom_at": "zone-boundary point k = (0, 0.5, 0.5)", "valence_spin_splitting_meV": 0, "valence_spin_splitting_coefficient_α_eV_Å": 0, "conduction_spin_splitting_meV": 0, "conduction_spin_splitting_coefficient_α_eV_Å": 0}, "structure": {"cell": {"a": 3.824, "b": 5.869, "c": 7.931}, "sites": [["Ag", "2q", 0, 0, 0.2468], ["Pb", "1f", 0.5, 0.5, 0], ["Zr", "1h", 0.5, 0.5, 0.5], ["F", "2m", 0, 0.2428, 0], ["F", "2n", 0, 0.3042, 0.5], ["F", "4v", 0.5, 0.2829, 0.2949]], "relaxed_in": "r²SCAN", "starting_structure": "a calculated one from the Alexandria database"}, "ground_state": {"method": "r²SCAN", "program": "dft", "energy_above_hull_meV_per_atom": 60, "magnetic_order": "none"}, "notes_on_the_results": {"notes": ["Without the coupling, neither edge is a threefold level that lies clear of the other bands, so no split-off energy is given."]}, "run_times": {"this_property": ["r²SCAN+SOC single point with band energies (12 atoms, 48 k-points, with a search for the band edges over many further k-points): 10 s on 16 vCPUs (Intel Xeon)."]}}